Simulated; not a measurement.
{"material": "OsB₂ on SiGe(110)", "family": "metallic compounds on silicon and germanium", "design": {"semiconductor": "SiGe", "face": "(110)", "contact": "OsB2"}, "name": "OsB₂ on SiGe(110)", "semiconductor": "SiGe", "semiconductor_face": "(110)", "contact": "OsB2", "contact_structure": "relaxed from COD 1510804", "contact_space_group": "Pmmn", "spin": "none, so any magnetic order is left out", "terminating_element": null, "segregated_element": null, "method": "Periodic cells of alternating semiconductor and contact, each with two interfaces and its own orientation of the contact, which takes the strain. The learned potential PET-MAD chose each cell's endings and arrangement. Our DFT code then relaxed all but the semiconductor's middle in r²SCAN (PAW, 480 eV). A barrier joins r²SCAN's Fermi level to the bulk's HSE06 band edges through the electrostatic potential in that middle, with spin–orbit coupling in the valence edge. It and the interface energy are means of the cell's two interfaces. The interface energy is against the bulk semiconductor and the strained contact, whose strain energy is the learned potential's, at the chemical potentials given, which are in the middle of any range that is left free, and against the pure element for any added atoms. That with no reservoir has each cell at the potentials that favour it least, of those that the two crystals allow. A relaxation has settled once its forces are under 0.12 eV/Å and the next step promises under 0.03 eV, or once they are under 0.35 eV/Å and two steps have gained under 0.03 eV.", "check_against_measurements": {"summary": "This method failed its comparison with measurements on such contacts. Against published barriers of 12 compound contacts on Si and Ge, half of them sputtered nitrides and most with one reading, it was 0.30 eV off (root mean square). The difference between two contacts was 0.36 eV off, which is worse than the 0.26 eV of predicting none, and had the right sign in only 7 of 18 pairs that differ by 0.2 eV or more. Three of the nitrides, including the worst miss, had an amorphous layer at the interface, which the calculation lacks, but it fails without them too. SiGe and interface energies are unchecked. So these values are this method's, and aren't known to be a real contact's.", "properties": {}}, "notes": ["every interface is clean and at 0 K; the search lets the outer 3 to 4 Å of each crystal mix, which for a reactive metal can take up most or all of the contact, as that may be only 11 Å thick", "the search is short and can miss the lowest arrangement, and the barriers have no image lowering or band bending", "the k-mesh is shifted to leave out the zone's centre, so states at a band's very edge aren't sampled; a negative barrier means that the Fermi level lies in the band, and its size is rough", "VASP supplied the band edges' small steps from the k-mesh to the true extrema, and the spin–orbit shift", "SiGe is an ordered crystal, which stands for the alloy with equal parts"], "electron_barrier_eV": 0.79, "hole_barrier_eV": 0.24, "hse06_band_gap_eV": 1.03, "interface_energy_J_per_m2": 1.15, "interface_energy_with_no_reservoir_J_per_m2": 1.38, "values_are": "means over the cells", "cells_without_a_result": 0, "barrier_standard_error_eV": 0.1, "barrier_standard_error_is": "from the 0.14 eV by which such a contact's cells usually scatter", "chemical_potentials_against_the_elements_eV": {"Si": 0.01, "Ge": 0.01, "Os": -0.35, "B": -0.17}, "cells": [{"contact_face": "(110)", "contact_strains_percent": [0.9, -3.8], "area_angstrom2": 43.5, "formula": "B40Ge26Os24Si26", "electron_barrier_eV": 0.88, "hole_barrier_eV": 0.16, "interface_energy_J_per_m2": 1.04, "k_mesh": [4, 4, 1], "largest_force_eV_per_angstrom": 0.074, "relaxation_settled": true, "thickest_mixed_layer_angstrom": 0.0, "contact_atoms": 64, "contact_atoms_over_3.6_angstrom_from_the_semiconductors": 40, "structure_from_the_learned_potential": {"lattice_angstrom": [[3.921, 5.545, 0.0], [-3.921, 5.545, 0.0], [-0.024, 0.483, 39.044]], "species": ["B", "B", "B", "B", "Os", "Os", "Os", "Os", "B", "B", "B", "B", "B", "B", "B", "B", "Os", "Os", "Os", "Os", "Si", "Si", "Ge", "Ge", "Ge", "Ge", "Si", "Si", "Si", "Si", "Ge", "Ge", "Si", "Si", "Ge", "Ge", "Si", "Si", "Ge", "Ge", "Si", "Si", "Ge", "Ge", "Si", "Si", "Ge", "Ge", "Si", "Si", "Ge", "Ge", "Si", "Si", "Ge", "Ge", "Si", "Si", "Ge", "Ge", "Ge", "Ge", "Si", "Si", "Si", "Si", "Ge", "Ge", "Ge", "Ge", "Si", "Si", "Os", "Os", "Os", "Os", "B", "B", "B", "B", "B", "B", "B", "B", "Os", "Os", "Os", "Os", "B", "B", "B", "B", "B", "B", "B", "B", "Os", "Os", "Os", "Os", "B", "B", "B", "B", "B", "B", "B", "B", "Os", "Os", "Os", "Os", "B", "B", "B", "B"], "cartesian_positions_angstrom": [[0.474, 10.371, -16.299], [0.474, 4.826, -16.299], [-2.386, 7.602, -16.301], [1.534, 7.602, -16.301], [2.387, 4.009, -15.826], [-1.533, 4.009, -15.826], [-0.375, 6.791, -15.814], [-0.375, 1.246, -15.814], [-2.392, 5.999, -15.306], [1.528, 5.999, -15.306], [0.485, 8.774, -15.289], [0.485, 3.23, -15.289], [0.472, 6.381, -13.795], [0.472, 0.836, -13.795], [1.568, 3.613, -13.798], [-2.352, 3.613, -13.798], [2.394, 5.546, -13.429], [-1.527, 5.546, -13.429], [-0.353, 8.314, -13.382], [-0.353, 2.769, -13.382], [-2.317, 7.499, -12.178], [1.604, 7.499, -12.178], [0.402, 10.263, -12.002], [0.402, 4.718, -12.002], [-1.967, 6.943, -9.81], [1.953, 6.943, -9.81], [0.029, 5.558, -9.76], [0.029, 11.102, -9.76], [1.964, 8.326, -7.864], [-1.957, 8.326, -7.864], [0.003, 4.15, -7.83], [0.003, 9.695, -7.83], [-3.919, 5.55, -5.878], [0.002, 5.55, -5.878], [-1.957, 6.938, -5.894], [1.964, 6.938, -5.894], [-1.96, 8.317, -3.921], [-1.96, 2.772, -3.921], [0.0, 9.703, -3.921], [0.0, 4.158, -3.921], [0.0, 0.0, -1.96], [0.0, 5.545, -1.96], [-1.96, 6.931, -1.96], [1.96, 6.931, -1.96], [-1.96, 8.317, 0.0], [-1.96, 2.772, 0.0], [0.0, 9.703, 0.0], [0.0, 4.158, 0.0], [-3.921, 5.545, 1.96], [0.0, 5.545, 1.96], [-1.96, 6.931, 1.96], [1.96, 6.931, 1.96], [1.96, 2.772, 3.921], [-1.96, 2.772, 3.921], [0.0, 9.703, 3.921], [0.0, 4.158, 3.921], [-3.924, 5.547, 5.878], [-0.004, 5.547, 5.878], [-1.962, 6.934, 5.894], [1.958, 6.934, 5.894], [-0.006, 9.689, 7.828], [-0.006, 4.144, 7.828], [1.955, 8.32, 7.867], [-1.965, 8.32, 7.867], [0.016, 11.116, 9.736], [0.016, 5.572, 9.736], [-1.981, 6.949, 9.829], [1.939, 6.949, 9.829], [0.362, 4.785, 11.989], [0.362, 10.33, 11.989], [-2.364, 7.587, 12.188], [1.557, 7.587, 12.188], [2.366, 3.979, 13.394], [-1.555, 3.979, 13.394], [-0.393, 1.226, 13.425], [-0.393, 6.77, 13.425], [-2.392, 5.92, 13.773], [1.528, 5.92, 13.773], [0.441, 3.149, 13.82], [0.441, 8.694, 13.82], [0.463, 0.755, 15.298], [0.463, 6.3, 15.298], [1.507, 3.536, 15.302], [-2.414, 3.536, 15.302], [2.366, 5.517, 15.813], [-1.555, 5.517, 15.813], [-0.398, 2.751, 15.818], [-0.398, 8.295, 15.818], [-2.406, 7.474, 16.3], [1.515, 7.474, 16.3], [0.454, 4.706, 16.3], [0.454, 10.251, 16.3], [0.442, 7.83, 17.787], [0.442, 2.285, 17.787], [1.525, 5.06, 17.786], [-2.396, 5.06, 17.786], [-0.384, 9.798, 18.278], [-0.384, 4.253, 18.278], [2.352, 7.025, 18.28], [-1.569, 7.025, 18.28], [0.442, 6.218, 18.781], [-3.479, 6.218, 18.781], [1.526, 8.99, 18.78], [1.526, 3.445, 18.78], [0.44, 9.339, 20.261], [0.44, 3.794, 20.261], [1.524, 6.568, 20.262], [-2.397, 6.568, 20.262], [3.535, 5.76, 20.764], [-0.385, 5.76, 20.764], [-1.57, 2.987, 20.76], [-1.57, 8.532, 20.76], [0.442, 7.727, 21.256], [0.442, 2.182, 21.256], [-2.398, 4.952, 21.256], [1.523, 4.952, 21.256]]}, "structure_relaxed_in_r2scan": {"lattice_angstrom": [[3.921, 5.545, 0.0], [-3.921, 5.545, 0.0], [-0.048, 0.546, 38.992]], "species": ["B", "B", "B", "B", "Os", "Os", "Os", "Os", "B", "B", "B", "B", "B", "B", "B", "B", "Os", "Os", "Os", "Os", "Si", "Si", "Ge", "Ge", "Ge", "Ge", "Si", "Si", "Si", "Si", "Ge", "Ge", "Si", "Si", "Ge", "Ge", "Si", "Si", "Ge", "Ge", "Si", "Si", "Ge", "Ge", "Si", "Si", "Ge", "Ge", "Si", "Si", "Ge", "Ge", "Si", "Si", "Ge", "Ge", "Si", "Si", "Ge", "Ge", "Ge", "Ge", "Si", "Si", "Si", "Si", "Ge", "Ge", "Ge", "Ge", "Si", "Si", "Os", "Os", "Os", "Os", "B", "B", "B", "B", "B", "B", "B", "B", "Os", "Os", "Os", "Os", "B", "B", "B", "B", "B", "B", "B", "B", "Os", "Os", "Os", "Os", "B", "B", "B", "B", "B", "B", "B", "B", "Os", "Os", "Os", "Os", "B", "B", "B", "B"], "cartesian_positions_angstrom": [[0.495, 10.35, -16.258], [0.495, 4.806, -16.258], [-2.368, 7.58, -16.26], [1.553, 7.58, -16.26], [2.404, 3.995, -15.817], [-1.517, 3.995, -15.817], [-0.358, 6.776, -15.814], [-0.358, 1.232, -15.814], [-2.376, 5.999, -15.264], [1.545, 5.999, -15.264], [0.506, 8.777, -15.255], [0.506, 3.232, -15.255], [0.499, 6.382, -13.759], [0.499, 0.837, -13.759], [1.58, 3.616, -13.743], [-2.34, 3.616, -13.743], [2.451, 5.547, -13.414], [-1.469, 5.547, -13.414], [-0.363, 8.307, -13.368], [-0.363, 2.762, -13.368], [-2.312, 7.481, -12.155], [1.608, 7.481, -12.155], [0.431, 10.229, -11.958], [0.431, 4.684, -11.958], [-1.988, 6.965, -9.796], [1.932, 6.965, -9.796], [0.006, 5.571, -9.73], [0.006, 11.116, -9.73], [1.944, 8.334, -7.841], [-1.977, 8.334, -7.841], [-0.018, 4.152, -7.819], [-0.018, 9.697, -7.819], [-3.928, 5.548, -5.876], [-0.007, 5.548, -5.876], [-1.968, 6.939, -5.889], [1.952, 6.939, -5.889], [-1.96, 8.317, -3.921], [-1.96, 2.772, -3.921], [0.0, 9.703, -3.921], [0.0, 4.158, -3.921], [0.0, 0.0, -1.96], [0.0, 5.545, -1.96], [-1.96, 6.931, -1.96], [1.96, 6.931, -1.96], [-1.96, 8.317, 0.0], [-1.96, 2.772, 0.0], [0.0, 9.703, 0.0], [0.0, 4.158, 0.0], [-3.921, 5.545, 1.96], [0.0, 5.545, 1.96], [-1.96, 6.931, 1.96], [1.96, 6.931, 1.96], [1.96, 2.772, 3.921], [-1.96, 2.772, 3.921], [0.0, 9.703, 3.921], [0.0, 4.158, 3.921], [-3.912, 5.54, 5.877], [0.008, 5.54, 5.877], [-1.954, 6.932, 5.891], [1.967, 6.932, 5.891], [0.012, 9.677, 7.813], [0.012, 4.132, 7.813], [1.975, 8.314, 7.853], [-1.946, 8.314, 7.853], [0.031, 11.096, 9.716], [0.031, 5.552, 9.716], [-1.965, 6.944, 9.817], [1.956, 6.944, 9.817], [0.356, 4.793, 11.979], [0.356, 10.338, 11.979], [-2.385, 7.595, 12.161], [1.536, 7.595, 12.161], [2.385, 3.965, 13.389], [-1.535, 3.965, 13.389], [-0.432, 1.218, 13.423], [-0.432, 6.762, 13.423], [-2.408, 5.905, 13.744], [1.513, 5.905, 13.744], [0.435, 3.129, 13.791], [0.435, 8.674, 13.791], [0.457, 0.735, 15.273], [0.457, 6.279, 15.273], [1.497, 3.518, 15.278], [-2.423, 3.518, 15.278], [2.358, 5.513, 15.827], [-1.563, 5.513, 15.827], [-0.402, 2.746, 15.834], [-0.402, 8.29, 15.834], [-2.414, 7.477, 16.275], [1.507, 7.477, 16.275], [0.449, 4.709, 16.277], [0.449, 10.253, 16.277], [0.446, 7.834, 17.772], [0.446, 2.289, 17.772], [1.512, 5.061, 17.772], [-2.409, 5.061, 17.772], [-0.394, 9.819, 18.267], [-0.394, 4.274, 18.267], [2.353, 7.044, 18.264], [-1.568, 7.044, 18.264], [0.448, 6.248, 18.762], [-3.472, 6.248, 18.762], [1.51, 9.021, 18.761], [1.51, 3.476, 18.761], [0.449, 9.354, 20.247], [0.449, 3.809, 20.247], [1.511, 6.581, 20.248], [-2.41, 6.581, 20.248], [3.526, 5.783, 20.742], [-0.394, 5.783, 20.742], [-1.567, 3.013, 20.745], [-1.567, 8.558, 20.745], [0.447, 7.769, 21.235], [0.447, 2.225, 21.235], [-2.408, 4.996, 21.238], [1.512, 4.996, 21.238]]}}, {"contact_face": "(110)", "contact_strains_percent": [0.9, -3.8], "area_angstrom2": 65.2, "formula": "B63Ge42Os36Si42", "electron_barrier_eV": 0.71, "hole_barrier_eV": 0.32, "interface_energy_J_per_m2": 1.25, "k_mesh": [4, 4, 1], "largest_force_eV_per_angstrom": 0.037, "relaxation_settled": true, "thickest_mixed_layer_angstrom": 0.0, "contact_atoms": 99, "contact_atoms_over_3.6_angstrom_from_the_semiconductors": 65, "structure_from_the_learned_potential": {"lattice_angstrom": [[3.921, 5.545, 0.0], [-7.841, 5.545, 0.0], [1.398, 2.544, 41.449]], "species": ["Os", "Os", "Os", "Os", "Os", "Os", "B", "B", "B", "B", "B", "B", "B", "B", "B", "B", "B", "B", "Os", "Os", "Os", "Os", "Os", "Os", "B", "B", "B", "Si", "Ge", "Si", "Ge", "Si", "Ge", "Ge", "Si", "Si", "Ge", "Ge", "Si", "Si", "Ge", "Si", "Si", "Ge", "Ge", "Si", "Si", "Si", "Ge", "Ge", "Ge", "Si", "Si", "Si", "Ge", "Ge", "Ge", "Si", "Si", "Si", "Ge", "Ge", "Ge", "Si", "Si", "Si", "Ge", "Ge", "Ge", "Si", "Si", "Si", "Ge", "Ge", "Ge", "Si", "Si", "Si", "Ge", "Ge", "Ge", "Si", "Si", "Si", "Ge", "Ge", "Ge", "Si", "Ge", "Ge", "Si", "Ge", "Si", "Ge", "Si", "Ge", "Ge", "Si", "Si", "Si", "Ge", "Si", "Si", "Ge", "Ge", "Ge", "Ge", "Ge", "Si", "Si", "Si", "Os", "Os", "Os", "Os", "Os", "Os", "B", "B", "B", "B", "B", "B", "B", "B", "B", "B", "B", "B", "Os", "Os", "Os", "Os", "Os", "Os", "B", "B", "B", "B", "B", "B", "B", "B", "B", "B", "B", "B", "Os", "Os", "Os", "Os", "Os", "Os", "B", "B", "B", "B", "B", "B", "B", "B", "B", "B", "B", "B", "Os", "Os", "Os", "Os", "Os", "Os", "B", "B", "B", "B", "B", "B", "B", "B", "B", "B", "B", "B"], "cartesian_positions_angstrom": [[-0.948, 5.041, -16.225], [-2.247, 8.743, -16.215], [-4.448, 6.713, -16.214], [0.352, 1.354, -16.194], [2.08, 4.882, -16.189], [-3.143, 3.028, -16.189], [-3.63, 10.287, -15.731], [0.659, 6.517, -15.735], [-5.89, 8.35, -15.723], [-2.321, 6.57, -15.712], [-4.565, 4.653, -15.702], [-1.004, 2.889, -15.624], [-2.977, 9.345, -14.245], [1.921, 3.94, -14.233], [-1.591, 5.669, -14.218], [-4.57, 5.75, -14.185], [0.679, 7.616, -14.181], [-0.241, 2.079, -14.092], [-5.983, 7.332, -13.834], [0.536, 5.542, -13.819], [-3.012, 7.215, -13.76], [3.553, 5.384, -13.727], [-4.781, 3.635, -13.722], [-1.734, 3.561, -13.678], [-6.132, 5.237, -13.404], [-0.894, 7.049, -13.372], [-4.557, 8.817, -13.282], [-1.871, 1.468, -12.524], [-3.286, 5.089, -12.302], [-2.111, 8.352, -11.757], [-0.077, 4.201, -11.77], [1.764, 2.703, -11.622], [-4.048, 9.769, -11.417], [1.9, 6.889, -9.995], [-3.827, 5.608, -9.943], [-0.061, 5.52, -9.784], [-1.899, 7.027, -9.755], [-5.864, 6.861, -9.732], [3.856, 5.617, -9.569], [-1.983, 2.745, -7.99], [-3.876, 4.207, -7.943], [-5.88, 8.29, -7.809], [-1.926, 8.382, -7.816], [-0.016, 4.122, -7.85], [-3.935, 9.681, -7.726], [-3.892, 5.546, -5.917], [-7.861, 5.572, -5.837], [-0.004, 5.525, -5.894], [-1.936, 6.946, -5.885], [-5.873, 6.913, -5.859], [1.936, 6.952, -5.939], [-1.96, 8.317, -3.921], [-5.881, 8.317, -3.921], [-1.96, 2.772, -3.921], [-3.921, 4.158, -3.921], [-3.921, 9.703, -3.921], [0.0, 4.158, -3.921], [-3.921, 5.545, -1.96], [0.0, 0.0, -1.96], [0.0, 5.545, -1.96], [-1.96, 6.931, -1.96], [-5.881, 6.931, -1.96], [1.96, 6.931, -1.96], [-1.96, 8.317, 0.0], [-5.881, 8.317, 0.0], [-1.96, 2.772, 0.0], [-3.921, 4.158, 0.0], [-3.921, 9.703, 0.0], [0.0, 4.158, 0.0], [-3.921, 5.545, 1.96], [-7.841, 5.545, 1.96], [0.0, 5.545, 1.96], [-1.96, 6.931, 1.96], [-5.881, 6.931, 1.96], [1.96, 6.931, 1.96], [-1.96, 8.317, 3.921], [1.96, 2.772, 3.921], [-1.96, 2.772, 3.921], [-3.921, 4.158, 3.921], [-3.921, 9.703, 3.921], [0.0, 4.158, 3.921], [-3.933, 5.541, 5.901], [-7.828, 5.552, 5.88], [-0.01, 5.523, 5.904], [-1.961, 6.92, 5.888], [-5.874, 6.954, 5.902], [1.952, 6.909, 5.842], [-1.999, 2.759, 7.77], [-3.876, 9.722, 7.851], [-0.032, 4.135, 7.887], [-5.856, 8.357, 7.87], [-3.943, 4.162, 7.882], [-1.96, 8.285, 7.867], [1.925, 6.817, 9.615], [-7.79, 5.621, 9.775], [-5.826, 7.014, 9.862], [-2.0, 6.914, 9.863], [-3.943, 5.534, 9.886], [-0.055, 5.486, 9.899], [-1.978, 2.657, 11.483], [-3.916, 4.0, 11.742], [-2.082, 8.395, 11.757], [-5.757, 8.448, 11.829], [-3.882, 10.014, 11.848], [-0.042, 4.046, 11.878], [1.517, 6.97, 13.44], [-2.12, 7.528, 14.007], [-5.203, 7.68, 14.06], [-7.46, 5.612, 14.142], [-3.765, 4.114, 14.168], [-0.609, 4.049, 14.249], [0.042, 7.426, 15.341], [-0.911, 1.75, 15.371], [-5.278, 5.562, 15.403], [-2.204, 5.446, 15.416], [-3.571, 9.105, 15.461], [1.326, 3.66, 15.564], [-1.427, 8.95, 15.758], [2.807, 5.174, 15.782], [-2.356, 3.36, 15.818], [-3.732, 7.02, 15.836], [-6.688, 7.099, 15.848], [-0.047, 5.29, 15.872], [2.844, 6.307, 17.277], [-0.719, 8.095, 17.275], [-2.371, 4.479, 17.321], [-5.964, 6.236, 17.322], [-3.707, 8.149, 17.333], [0.595, 4.396, 17.382], [-2.48, 2.408, 17.789], [-2.095, 9.611, 17.805], [-3.811, 6.089, 17.825], [-0.762, 5.947, 17.849], [0.495, 2.225, 17.855], [2.765, 4.267, 17.858], [-3.889, 3.924, 18.297], [-2.234, 7.546, 18.306], [-5.21, 7.632, 18.319], [-7.453, 5.699, 18.329], [-0.927, 3.867, 18.325], [1.359, 5.796, 18.339], [-4.513, 6.728, 19.799], [2.034, 4.89, 19.822], [-3.201, 3.029, 19.782], [-2.26, 8.676, 19.789], [0.356, 1.282, 19.819], [-0.946, 4.988, 19.815], [-4.598, 4.561, 20.281], [-5.899, 8.265, 20.3], [0.645, 6.42, 20.326], [-2.387, 6.604, 20.28], [-3.674, 10.304, 20.316], [-1.082, 2.908, 20.285], [-3.776, 8.138, 20.793], [2.767, 6.292, 20.815], [-2.471, 4.441, 20.791], [-0.805, 8.039, 20.783], [-6.023, 6.194, 20.802], [0.505, 4.344, 20.8], [-3.09, 7.225, 22.27], [3.451, 5.376, 22.291], [-1.78, 3.529, 22.278], [-4.756, 3.632, 22.268], [-6.062, 7.327, 22.282], [0.476, 5.482, 22.29], [-3.171, 5.063, 22.776], [-4.486, 8.755, 22.781], [-1.858, 1.368, 22.803], [-0.965, 7.101, 22.752], [-6.18, 5.255, 22.783], [0.345, 3.407, 22.774], [-2.353, 8.632, 23.261], [0.266, 1.244, 23.273], [-1.045, 4.944, 23.279], [-3.304, 2.992, 23.266], [-4.605, 6.687, 23.278], [1.925, 4.84, 23.285], [-1.664, 7.724, 24.744], [-6.898, 5.881, 24.749], [-0.346, 4.05, 24.765], [-3.329, 4.121, 24.756], [-4.635, 7.82, 24.765], [1.891, 5.971, 24.771]]}, "structure_relaxed_in_r2scan": {"lattice_angstrom": [[3.921, 5.545, 0.0], [-7.841, 5.545, 0.0], [1.467, 2.562, 41.43]], "species": ["Os", "Os", "Os", "Os", "Os", "Os", "B", "B", "B", "B", "B", "B", "B", "B", "B", "B", "B", "B", "Os", "Os", "Os", "Os", "Os", "Os", "B", "B", "B", "Si", "Ge", "Si", "Ge", "Si", "Ge", "Ge", "Si", "Si", "Ge", "Ge", "Si", "Si", "Ge", "Si", "Si", "Ge", "Ge", "Si", "Si", "Si", "Ge", "Ge", "Ge", "Si", "Si", "Si", "Ge", "Ge", "Ge", "Si", "Si", "Si", "Ge", "Ge", "Ge", "Si", "Si", "Si", "Ge", "Ge", "Ge", "Si", "Si", "Si", "Ge", "Ge", "Ge", "Si", "Si", "Si", "Ge", "Ge", "Ge", "Si", "Si", "Si", "Ge", "Ge", "Ge", "Si", "Ge", "Ge", "Si", "Ge", "Si", "Ge", "Si", "Ge", "Ge", "Si", "Si", "Si", "Ge", "Si", "Si", "Ge", "Ge", "Ge", "Ge", "Ge", "Si", "Si", "Si", "Os", "Os", "Os", "Os", "Os", "Os", "B", "B", "B", "B", "B", "B", "B", "B", "B", "B", "B", "B", "Os", "Os", "Os", "Os", "Os", "Os", "B", "B", "B", "B", "B", "B", "B", "B", "B", "B", "B", "B", "Os", "Os", "Os", "Os", "Os", "Os", "B", "B", "B", "B", "B", "B", "B", "B", "B", "B", "B", "B", "Os", "Os", "Os", "Os", "Os", "Os", "B", "B", "B", "B", "B", "B", "B", "B", "B", "B", "B", "B"], "cartesian_positions_angstrom": [[-0.977, 5.048, -16.214], [-2.27, 8.744, -16.237], [-4.469, 6.725, -16.212], [0.326, 1.353, -16.205], [2.043, 4.887, -16.207], [-3.177, 3.037, -16.201], [-3.651, 10.286, -15.712], [0.649, 6.533, -15.696], [-5.918, 8.366, -15.69], [-2.344, 6.57, -15.669], [-4.584, 4.669, -15.683], [-1.017, 2.893, -15.597], [-2.97, 9.333, -14.233], [1.892, 3.956, -14.196], [-1.586, 5.675, -14.14], [-4.586, 5.757, -14.143], [0.682, 7.653, -14.119], [-0.262, 2.061, -14.07], [-6.02, 7.322, -13.848], [0.535, 5.571, -13.79], [-3.054, 7.2, -13.736], [3.544, 5.38, -13.714], [-4.788, 3.646, -13.72], [-1.714, 3.56, -13.666], [-6.16, 5.222, -13.384], [-0.915, 7.061, -13.31], [-4.587, 8.79, -13.281], [-1.87, 1.459, -12.505], [-3.29, 5.049, -12.29], [-2.097, 8.325, -11.759], [-0.08, 4.19, -11.777], [1.757, 2.686, -11.619], [-4.043, 9.745, -11.41], [1.907, 6.895, -9.975], [-3.799, 5.607, -9.921], [-0.057, 5.506, -9.777], [-1.879, 7.036, -9.735], [-5.841, 6.853, -9.732], [3.865, 5.608, -9.563], [-1.97, 2.746, -7.959], [-3.86, 4.204, -7.922], [-5.87, 8.284, -7.805], [-1.914, 8.39, -7.8], [-0.002, 4.117, -7.842], [-3.925, 9.678, -7.721], [-3.89, 5.553, -5.91], [-7.853, 5.564, -5.833], [0.004, 5.52, -5.89], [-1.928, 6.946, -5.882], [-5.871, 6.914, -5.857], [1.946, 6.945, -5.93], [-1.96, 8.317, -3.921], [-5.881, 8.317, -3.921], [-1.96, 2.772, -3.921], [-3.921, 4.158, -3.921], [-3.921, 9.703, -3.921], [0.0, 4.158, -3.921], [-3.921, 5.545, -1.96], [0.0, 0.0, -1.96], [0.0, 5.545, -1.96], [-1.96, 6.931, -1.96], [-5.881, 6.931, -1.96], [1.96, 6.931, -1.96], [-1.96, 8.317, 0.0], [-5.881, 8.317, 0.0], [-1.96, 2.772, 0.0], [-3.921, 4.158, 0.0], [-3.921, 9.703, 0.0], [0.0, 4.158, 0.0], [-3.921, 5.545, 1.96], [-7.841, 5.545, 1.96], [0.0, 5.545, 1.96], [-1.96, 6.931, 1.96], [-5.881, 6.931, 1.96], [1.96, 6.931, 1.96], [-1.96, 8.317, 3.921], [1.96, 2.772, 3.921], [-1.96, 2.772, 3.921], [-3.921, 4.158, 3.921], [-3.921, 9.703, 3.921], [0.0, 4.158, 3.921], [-3.933, 5.542, 5.898], [-7.827, 5.55, 5.884], [-0.01, 5.525, 5.899], [-1.962, 6.922, 5.883], [-5.876, 6.958, 5.9], [1.952, 6.911, 5.84], [-1.996, 2.76, 7.763], [-3.878, 9.722, 7.854], [-0.03, 4.137, 7.879], [-5.858, 8.356, 7.867], [-3.942, 4.162, 7.878], [-1.961, 8.289, 7.853], [1.93, 6.804, 9.589], [-7.789, 5.614, 9.778], [-5.834, 7.019, 9.854], [-2.006, 6.927, 9.842], [-3.946, 5.547, 9.863], [-0.06, 5.504, 9.868], [-1.963, 2.685, 11.422], [-3.912, 4.026, 11.736], [-2.072, 8.402, 11.733], [-5.748, 8.444, 11.824], [-3.879, 10.028, 11.874], [-0.037, 4.067, 11.846], [1.501, 7.015, 13.414], [-2.159, 7.513, 13.986], [-5.202, 7.648, 14.055], [-7.454, 5.622, 14.148], [-3.767, 4.106, 14.151], [-0.599, 4.075, 14.237], [0.006, 7.402, 15.316], [-0.927, 1.757, 15.354], [-5.295, 5.505, 15.41], [-2.245, 5.451, 15.402], [-3.631, 9.107, 15.459], [1.294, 3.627, 15.57], [-1.471, 8.924, 15.714], [2.769, 5.168, 15.74], [-2.384, 3.336, 15.768], [-3.752, 6.99, 15.812], [-6.713, 7.068, 15.826], [-0.09, 5.29, 15.867], [2.82, 6.287, 17.261], [-0.74, 8.079, 17.248], [-2.387, 4.455, 17.288], [-5.99, 6.222, 17.3], [-3.733, 8.122, 17.31], [0.577, 4.388, 17.359], [-2.494, 2.392, 17.799], [-2.114, 9.594, 17.81], [-3.816, 6.076, 17.854], [-0.783, 5.935, 17.876], [0.472, 2.215, 17.866], [2.756, 4.255, 17.877], [-3.897, 3.908, 18.273], [-2.242, 7.536, 18.294], [-5.219, 7.614, 18.303], [-7.462, 5.688, 18.304], [-0.937, 3.858, 18.313], [1.347, 5.778, 18.325], [-4.516, 6.73, 19.79], [2.028, 4.9, 19.814], [-3.209, 3.032, 19.77], [-2.261, 8.659, 19.784], [0.353, 1.268, 19.804], [-0.953, 4.973, 19.805], [-4.603, 4.566, 20.273], [-5.9, 8.27, 20.28], [0.64, 6.424, 20.326], [-2.374, 6.598, 20.296], [-3.652, 10.302, 20.318], [-1.069, 2.898, 20.287], [-3.761, 8.13, 20.786], [2.782, 6.281, 20.804], [-2.458, 4.427, 20.784], [-0.79, 8.05, 20.777], [-6.01, 6.209, 20.79], [0.518, 4.351, 20.788], [-3.076, 7.245, 22.27], [3.465, 5.395, 22.283], [-1.77, 3.552, 22.273], [-4.74, 3.631, 22.262], [-6.043, 7.329, 22.268], [0.491, 5.478, 22.277], [-3.161, 5.079, 22.765], [-4.474, 8.773, 22.762], [-1.844, 1.383, 22.787], [-0.93, 7.11, 22.748], [-6.15, 5.263, 22.768], [0.371, 3.412, 22.764], [-2.316, 8.64, 23.257], [0.296, 1.25, 23.262], [-1.013, 4.953, 23.27], [-3.272, 3.012, 23.267], [-4.573, 6.711, 23.261], [1.953, 4.86, 23.276], [-1.622, 7.755, 24.747], [-6.861, 5.909, 24.744], [-0.312, 4.076, 24.763], [-3.291, 4.134, 24.762], [-4.591, 7.842, 24.763], [1.92, 5.987, 24.767]]}}], "notes_on_the_results": {"notes": ["the search could add or remove atoms at the chemical potentials given, as if from a reservoir, and the interface energy includes what that gained; had the two crystals been their only source, with pure elements left over, the same cells would give 1.38 J/m², or less if those elements reacted in turn"]}, "run_times": ["structure search with the learned potential PET-MAD, 5 runs (116 to 194 atoms): 418 to 1,299 s each on 16 vCPUs (AMD EPYC, Intel Xeon).", "r²SCAN relaxation in our DFT code, 2 runs (116 to 183 atoms): 89 to 262 s each on 16 vCPUs (AMD EPYC, Intel Xeon).", "r²SCAN single point in our DFT code (116 atoms): 219 s on 16 vCPUs (AMD EPYC).", "r²SCAN single point in our DFT code (183 atoms): 438 s on 16 vCPUs (Intel Xeon)."]}